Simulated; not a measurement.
{"material": "amorphous Hf₇₇Nb₂₃ oxide", "nominal_atomic_percent": {"Hf": 24.72, "Nb": 7.38, "O": 67.9}, "how_its_cells_were_made": "The learned potential PET-MAD-S 1.6 cooled 6 melts of about 102 atoms (starting temperature 4100 to 4400 K) at 89 to 98 K/ps, with its pressure corrected to DFT's, to 45% of their starting temperature, and then to 300 K in a few ps. VASP, in r²SCAN+rVV10 without spin, then relaxed each glass's atoms and volume at 0 K. Springs kept the hot anions from pairing. So fast a quench leaves more disorder than a real glass has, and the composition may really crystallise or unmix.", "cell": "Number 1 of 6. One cell's values scatter about the glass's.", "atoms_in_the_cell": {"Hf": 25, "Nb": 8, "O": 70}, "structure": {"method": "A learned potential's quench, last relaxed in r²SCAN+rVV10 by our DFT code.", "cubic_cell_side_angstrom": 11.028, "positions_angstrom": {"Hf": [[5.97, 5.12, 0.07], [1.05, 6.7, 2.8], [5.05, 7.06, 8.25], [5.03, 9.47, 5.92], [8.74, 6.19, 2.49], [4.98, 0.02, 8.86], [0.24, 4.31, 0.19], [3.05, 6.27, 5.85], [2.69, 2.16, 10.56], [1.46, 4.15, 8.11], [6.35, 6.59, 5.18], [6.14, 10.26, 2.93], [0.94, 10.31, 1.92], [4.97, 3.78, 8.23], [8.55, 3.34, 4.64], [4.88, 7.2, 2.47], [3.49, 4.28, 2.11], [9.52, 5.74, 6.42], [8.64, 6.84, 9.99], [1.79, 10.16, 8.0], [10.94, 8.44, 5.4], [6.12, 8.82, 10.89], [10.61, 1.05, 10.44], [8.44, 2.3, 1.55], [9.44, 0.03, 4.3]], "Nb": [[5.61, 1.67, 0.39], [4.96, 2.11, 4.82], [1.12, 3.34, 4.9], [2.11, 0.28, 4.77], [8.59, 3.79, 8.65], [10.39, 1.06, 7.11], [9.14, 9.51, 0.72], [1.12, 7.16, 8.76]], "O": [[2.07, 8.63, 9.37], [6.33, 7.95, 6.64], [10.21, 2.69, 0.73], [6.95, 3.17, 0.51], [7.38, 9.51, 1.53], [0.81, 2.76, 9.68], [1.29, 8.42, 1.92], [1.81, 4.4, 3.51], [3.01, 0.39, 9.01], [6.05, 10.92, 10.58], [0.27, 5.73, 7.36], [5.35, 7.07, 0.51], [0.07, 0.0, 8.7], [9.61, 4.66, 10.0], [4.92, 8.99, 9.21], [8.57, 5.82, 8.16], [9.38, 1.97, 8.72], [2.75, 6.13, 7.91], [4.29, 2.96, 3.32], [9.16, 1.61, 5.77], [5.36, 8.6, 4.13], [5.03, 0.23, 4.49], [6.69, 7.05, 9.49], [7.71, 10.22, 4.18], [7.86, 5.83, 0.58], [8.0, 5.43, 4.98], [4.52, 6.14, 4.43], [3.87, 7.94, 6.66], [5.31, 1.97, 9.39], [0.54, 1.64, 4.26], [2.01, 3.59, 0.87], [8.14, 8.92, 10.18], [6.94, 6.9, 3.14], [9.36, 7.64, 6.16], [10.86, 5.56, 1.66], [1.58, 7.15, 4.79], [4.94, 9.16, 1.66], [8.58, 4.15, 2.69], [2.3, 4.34, 6.15], [10.86, 10.04, 0.07], [6.83, 3.98, 9.15], [5.32, 5.49, 6.86], [6.66, 2.81, 4.63], [4.44, 3.44, 0.31], [5.3, 5.16, 1.97], [8.92, 1.75, 3.37], [3.92, 1.06, 0.76], [3.08, 10.24, 6.12], [10.48, 4.3, 4.96], [9.41, 7.7, 1.1], [9.95, 10.33, 6.18], [3.13, 3.29, 8.8], [4.72, 5.42, 9.47], [10.24, 7.17, 3.7], [0.51, 10.04, 4.21], [10.49, 7.49, 9.45], [2.56, 10.96, 3.02], [1.31, 0.9, 0.5], [8.61, 3.78, 6.8], [6.52, 1.07, 2.0], [3.01, 6.32, 2.19], [0.94, 8.44, 7.13], [5.78, 10.83, 7.13], [1.23, 5.44, 9.8], [4.87, 2.66, 6.6], [8.8, 0.64, 0.29], [2.81, 1.99, 5.11], [9.96, 10.38, 2.4], [1.09, 0.44, 6.55], [0.37, 2.79, 6.93]]}}, "density": {"method": "The volume that VASP's r²SCAN+rVV10 gave after the learned potential's quench.", "known_error": "It was 4% from the measured density (root mean square) in 45 oxide glasses and dense films.", "g_per_cm3": 7.83}, "thermal_conductivity": {"method": "Calculated by the harmonic theory of Allen and Feldman, in r²SCAN+rVV10 without spin, by our plane-wave PAW DFT code. That relaxed the cell's atoms again at its volume, to 0.003 eV/Å, and found its force constants by perturbation theory, at 500 eV and Γ. They were interpolated to 4×4×4 wavevectors, with the long-ranged forces of the Born charges. A mode's diffusivity sums its couplings to the others by the heat flux, and we gave that sum's delta function a Gaussian's standard deviation of 1.1 meV, which is four spacings of the lower half of the modes. The modes have Bose–Einstein statistics, and the structure is frozen at every temperature. Anharmonicity, the long free paths of sound waves, any electrons' heat and a film's interfaces are left out.", "known_error": "It usually reads low, and it failed its check on films. For about 55 bulk oxide glasses at room temperature, it gave a median 0.8 of the measured value, and 0.65 to 1.1 for eight in ten. About a quarter of those were measured as diffusivities, which we multiplied by our own heat capacities. For 19 oxide and nitride films the median was 0.8 too, but that range was 0.5 to 1.6, and it predicted the changes between one laboratory's films no better than assuming none. In–Zn and In–Ga–Zn oxides read 0.45 to 0.75, and no oxide of Hf or Zr could be checked. Other temperatures are nearly unchecked, and the cold values can be much lower still, as Si₃N₄'s was at 100 K.", "at_300_k_w_per_m_k": 0.756, "along_x_y_and_z_at_300_k_w_per_m_k": [0.708, 0.807, 0.753], "by_temperature_w_per_m_k": {"100 K": 0.376, "150 K": 0.514, "200 K": 0.62, "250 K": 0.698, "300 K": 0.756, "400 K": 0.831, "500 K": 0.874, "600 K": 0.899}}, "dielectric_response": {"method": "Perturbation theory in r²SCAN+rVV10 by our DFT code, on a shifted 2×2×2 mesh, with the ions' part from the harmonic modes at Γ. One soft mode can dominate that part in a cell.", "known_error": "These weren't themselves checked against measurements. In 356 oxide cells both constants were a median 2% above those of a method in VASP, whose static constant erred by about 25% against measured oxides. That one was 1.6 to 1.8 times too high for five of nine films with much La or Zr, and only 0.4 to 0.6 of the four highest measured constants, those of Nb₂O₅, SrTa₂O₆, LaLuO₃ and a bismuth borate.", "electronic_dielectric_constant": 4.36, "static_dielectric_constant": 19.4, "mean_born_charges_e": {"Hf": 5.08, "Nb": 5.74, "O": -2.47}}, "run_times": ["r²SCAN+rVV10 relaxation, perturbation theory with a field and Allen–Feldman sums in our DFT code (103 atoms): 747 s on 16 vCPUs (AMD EPYC)."]}